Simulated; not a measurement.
{"formula": "La3PI3", "space_group": "I4_132", "property": "electric field gradients and quadrupole couplings", "method": {"name": "r²SCAN+rVV10", "program": "dft", "known_error": "In our tests on 74 crystals, 83 quadrupole couplings of various elements lay typically 10% from the measured ones, and within 25% four times in five, though small ones can be far off."}, "notes": ["The gradients are for atoms at rest. Vzz is the tensor's principal value of largest size. A coupling is the size of eQVzz/h, for the isotope's tabulated quadrupole moment Q (Stone, IAEA, INDC(NDS)-0833, 2021).", "Spin–orbit coupling is left out, which can move the gradients at and beside I. In our tests it moved some heavy elements' by next to nothing, and Bi's in Bi₂Se₃ by over half."], "caution": "Some of these results are doubtful; see the notes after them.", "values": {"sites": {"La": {"Vzz_1e21_V_per_m2": 5.77, "asymmetry": 0.41, "isotope": "139La", "quadrupole_coupling_size_MHz": 28.7, "highest_NQR_line_MHz": 6.05}, "P": {"Vzz_1e21_V_per_m2": 0.36, "asymmetry": 0.0}, "I": {"Vzz_1e21_V_per_m2": 7.34, "asymmetry": 0.49, "Vzz_axis": "along ⟨100⟩ (towards a neighbouring La)", "isotope": "127I", "quadrupole_coupling_size_MHz": 122, "highest_NQR_line_MHz": 35.1}}}, "structure": {"cell": {"a": 12.458}, "sites": [["La", "24g", 0.125, 0.1078, 0.3578], ["P", "8a", 0.125, 0.125, 0.125], ["I", "24h", 0.125, 0.3863, 0.8637]], "relaxed_in": "r²SCAN+rVV10", "starting_structure": "a measured one from the Crystallography Open Database"}, "ground_state": {"method": "r²SCAN+rVV10", "program": "dft", "energy_above_hull_meV_per_atom": 0, "magnetic_order": "none"}, "notes_on_the_results": {"notes": ["By Löwdin's projections, I's p orbital along the axis of Vzz holds 1.70 electrons, and the two across it 1.77 each on average. These counts move charge from anions to cations, so they compare only between sites with like neighbours, and to about 0.03 electron. In our tests an imbalance of under 0.2 electron followed the gradient poorly.", "At La and P, a coarser mesh of k-points may change the gradient by up to a quarter, or by 0.04 × 10²¹ V/m² where it is small."]}, "run_times": {"this_property": ["r²SCAN+rVV10 single point with electric field gradients, 2 runs (28 atoms): 29 s (4×4×4 k-mesh) and 34 s (5×5×5 k-mesh) on 16 vCPUs (AMD EPYC).", "r²SCAN+rVV10 single point (28 atoms, 5×5×5 k-mesh): 53 s on 16 vCPUs (AMD EPYC).", "Together these used 31 vCPU-minutes."]}}